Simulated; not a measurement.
{"formula": "TlAgBiBr6", "space_group": "P-31c", "property": "relaxed structure and formation energy", "method": {"name": "r²SCAN+rVV10", "program": "dft", "known_error": "On compounds with a large volume per atom in our tests, it missed measured formation enthalpies by 0.06 eV per atom and volumes by 1.7% on average. Its competing phases and elements may have used any of our builds. Put on one zero, their energies agreed within 0.13 meV per atom in nine of ten, but about one magnetic run in fifty ended in another state."}, "notes": ["A learned potential took the relaxation's first steps, and DFT finished it. No distortion of lower symmetry was looked for, except any that an order of spins or orbitals brings, so the crystal may be unstable against one.", "The values with spin–orbit coupling rest on a further run, with no atom moved. All the others leave it out. In our tests on four compounds of Pb, formation energies lay 0.12 eV per atom below measured enthalpies on average without the coupling, and 0.03 below with it.", "The hull is built from a list of measured and predicted phases of these elements, in the same method. Most of those were relaxed by a learned potential and then loosely by DFT, which in a few left the potential's cell as it was.", "In our tests the cohesive energies of 22 transition metals missed by 0.4 eV per atom on average, and a compound carries its elements' errors in proportion.", "Without spin–orbit coupling, which lowers free atoms of Tl, Pb, Bi and Po, the cohesive energy is too high.", "The states at the Fermi level are averaged over about 0.1 eV.", "Our list of phases has no other structure of this formula, so none was compared."], "caution": "Some of these results are doubtful; see the notes after them.", "structure": {"cell": {"a": 7.135, "c": 13.326}, "sites": [["Tl", "2b", 0, 0, 0], ["Ag", "2c", "1/3", "2/3", 0.25], ["Bi", "2d", "2/3", "1/3", 0.25], ["Br", "12i", 0.0083, 0.3548, 0.1285]], "relaxed_in": "r²SCAN+rVV10", "before_relaxation": {"source": "a calculated one from the Alexandria database", "space_group": "P-31c", "cell": {"a": 7.299, "c": 13.869}, "sites": [["Tl", "2b", 0, 0, 0], ["Ag", "2c", "1/3", "2/3", 0.25], ["Bi", "2d", "2/3", "1/3", 0.25], ["Br", "12i", 0.0087, 0.3603, 0.1335]]}}, "values": {"formation_energy_eV_per_atom": -0.651, "energy_above_hull_meV_per_atom": 54, "cohesive_energy_eV_per_atom": 2.54, "band_gap_eV": 0.0, "states_at_fermi_level_per_eV_per_atom": 0.61, "unenhanced_sommerfeld_coefficient_mJ_per_K2_per_mol_of_atoms": 1.44, "density_g_per_cm3": 5.66, "volume_Å3_per_atom": 32.64, "magnetic_order": "none", "formation_energy_with_spin_orbit_eV_per_atom": -0.594, "band_gap_with_spin_orbit_eV": 0.0, "states_at_fermi_level_with_spin_orbit_per_eV_per_atom": 0.6, "dimensions_of_bonding": 3, "is_polar": false, "nearest_neighbours_Å": {"Ag–Br": 2.79, "Bi–Br": 2.87, "Tl–Br": 3.03}, "neighbours": {"Tl": "6 Br at 3.03 Å [TlBr₆ octahedron]", "Ag": "6 Br at 2.79 Å [AgBr₆ octahedron]", "Bi": "6 Br at 2.87 Å [BiBr₆ octahedron, angles 85 to 93°]", "Br": "1 Ag at 2.79 Å, 1 Bi at 2.87 Å and 1 Tl at 3.03 Å"}, "lowest_mixture_of_other_formulas": [{"formula": "BiBr3", "space_group": "C2/m", "share_of_atoms": 0.311, "formation_energy_eV_per_atom": -0.814, "structure_is_from": "the Materials Project"}, {"formula": "Tl2BiBr5", "space_group": "Pnma", "share_of_atoms": 0.267, "formation_energy_eV_per_atom": -0.925, "structure_is_by_analogy": true}, {"formula": "Ag5Br6", "space_group": "C2/m", "share_of_atoms": 0.244, "formation_energy_eV_per_atom": -0.418, "structure_is_from": "Alexandria"}, {"formula": "TlBr3", "space_group": "C2/m", "share_of_atoms": 0.178, "formation_energy_eV_per_atom": -0.577, "structure_is_by_analogy": true}], "energy_above_that_mixture_meV_per_atom": 54}, "notes_on_the_results": {"notes": ["Through its 6 Br, Tl shares corners with 6 Ag and 6 Bi. Through its 6 Br, Ag shares edges with 3 Bi, and corners with 6 Tl. Through its 6 Br, Bi shares edges with 3 Ag, and corners with 6 Tl.", "The formation energy is relative to hcp Tl, fcc Ag, rhombohedral Bi and solid Br₂.", "Weak moments appear on a coarse mesh of k-points, but not on the finest.", "In our runs, under 1% of the halogen-rich crystals that began from a measured structure were metals without moments. So the real crystal may distort, split its valences or take moments, and have a gap, though HSE06 seldom opened one in such a metal's own structure."]}, "run_times": {"relaxation_and_ground_state": ["The learned potential PET-MAD, first guess at the structure, which DFT may not use (18 atoms): 12 s on 4 vCPUs (AMD EPYC).", "r²SCAN+rVV10 single point, 11 runs: from 4 s (18 atoms, 48 k-points, spin-polarised, light settings) to 94 s (36 atoms, 24 k-points, spin-polarised, light settings) on 16 vCPUs, summing to 5.5 min.", "r²SCAN+rVV10 single point (18 atoms, 48 k-points, light settings): 21 s on 4 vCPUs (Intel Xeon).", "r²SCAN+rVV10 relaxation (18 atoms, 75 k-points, spin-polarised, 9 steps): 19 s on 16 vCPUs (AMD EPYC).", "r²SCAN+rVV10 single point with band energies (18 atoms, 75 k-points, bands at 68 k-points): 25 s on 16 vCPUs (Intel Xeon).", "r²SCAN+rVV10 single point with density of states (18 atoms, 48 k-points, 384-point k-mesh for the density of states): 7 s on 16 vCPUs (AMD EPYC).", "r²SCAN+rVV10+SOC single point with density of states (18 atoms, 48 k-points, 384-point k-mesh for the density of states): 37 s on 16 vCPUs (Intel Xeon).", "Together these used 1.9 vCPU-hours."]}}